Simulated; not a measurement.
{"formula": "BaCoRhGe2", "space_group": "I-4m2", "property": "orbital make-up of the electronic states", "method": {"name": "r²SCAN, with Löwdin's projections of the states", "program": "our DFT code", "known_error": "In our tests on 61 crystals, our DFT code and VASP agreed within 0.05 eV on a centre and 1 point on a share nine times in ten, but another choice of orbitals often changes a share by 10 to 60% of itself, and typically moves a centre by 0.1 eV, or by 0.3 for an early metal's d and 0.7 for a metal's p."}, "notes": ["Our DFT code projects the states on free atoms' orbitals, made orthogonal by Löwdin's method, and our own script averages over energy, so counts and shares are approximate.", "A shell's centre is the mean energy of the middle 80% of its filled states, over all its element's atoms, and its marks are the means around their 10% and 90% points. Its count includes its share of the bonds, so a formally empty shell has one too.", "Energies are from the Fermi level, and states are counted down to −12 eV, or −17 for Ba 5p, Ge 4s and Ge 4p. A shell may have gaps between its marks, so its centre is a mean and needn't be a level. Weight in a distant band can pull a mark far out, and the centre too.", "Densities of states are of both spins, and are converged to about 5%, except beside narrow peaks and in dips. Those at the Fermi level are averaged over about 0.1 eV, so beside a steep edge they take in its tail.", "The rest of the states lies in shells that aren't named, such as most elements' outer s, or in no orbital, as between the atoms. Most metals' empty p shells aren't projected on, so their neighbours' counts and shares take in part of that weight.", "The empty d shell of Ba is projected on for the shares, and not for the counts.", "The d shell of Ba is wide enough to take in part of the neighbours' states, so its weight at the Fermi level can be too high.", "These states are calculated without spin–orbit coupling, which would split Ba 5p.", "The remaining notes are on the crystal's structure and ground state.", "r²SCAN puts the magnetic metals Cr, Fe and Co too low in energy beside many of their compounds, so one that has been made can seem unstable, most of all where that element is among its competing phases."], "caution": "The crystal's structure or ground state is in some doubt; see the notes after the results.", "values": {"filled_shells": {"Ba 5p": {"electrons_per_atom": 6.0, "centre_eV": -13.76, "lower_mark_eV": -14.1, "upper_mark_eV": -13.0}, "Co 3d": {"electrons_per_atom": 8.0, "centre_eV": -1.62, "lower_mark_eV": -3.2, "upper_mark_eV": -0.7}, "Rh 4d": {"electrons_per_atom": 8.4, "centre_eV": -3.11, "lower_mark_eV": -5.0, "upper_mark_eV": -1.3}, "Ge 4s": {"electrons_per_atom": 1.6, "centre_eV": -8.9, "lower_mark_eV": -10.0, "upper_mark_eV": -4.5}, "Ge 4p": {"electrons_per_atom": 3.1, "centre_eV": -3.07, "lower_mark_eV": -5.3, "upper_mark_eV": -1.0}}, "states_at_the_fermi_level_per_eV_per_atom": 0.26, "mean_states_per_eV_per_atom_in_ranges_from_the_fermi_level": {"−1.5 to 0 eV": 0.83, "−0.3 to 0 eV": 0.29, "0 to 0.3 eV": 0.33, "0 to 1.5 eV": 0.64}, "shares_at_the_fermi_level_percent": {"Co 3d": 32, "Ge 4p": 30, "Rh 4d": 14, "Ba 5d": 13, "Ge 4s": 4, "the rest": 7}, "states_at_the_fermi_level_per_eV_per_atom_of_its_element": {"Ba 5d": 0.17, "Co 3d": 0.41, "Rh 4d": 0.18, "Ge 4s": 0.028, "Ge 4p": 0.19}}, "structure": {"cell": {"a": 4.089, "c": 12.309}, "sites": [["Ba", "2a", 0, 0, 0], ["Co", "2c", 0, 0.5, 0.25], ["Rh", "2d", 0, 0.5, 0.75], ["Ge", "4e", 0, 0, 0.3484]], "relaxed_in": "r²SCAN", "starting_structure": "a calculated one from the Open Quantum Materials Database"}, "ground_state": {"method": "r²SCAN", "program": "our DFT code", "energy_above_hull_meV_per_atom": 56, "magnetic_order": "antiferromagnetic", "kind_of_order_is_decided_in_this_method": false}, "notes_on_the_results": {"notes": ["Within 1.5 eV of the Fermi level the density of states, per eV and atom and averaged over about 0.1 eV, is highest (1.56) at −1.10 eV. It stays above half of that from −2.43 to −0.68 eV, which reaches beyond those 1.5 eV. Within 1.5 eV of the Fermi level it is lowest (0.26) at the Fermi level.", "The remaining notes are on the crystal's structure and ground state.", "The magnetic order is undecided, since the lowest states are too close to rank with confidence. Only some starts reach its moments, and DFT often gives such a metal moments that the real one lacks, so this one's may not be real."]}, "run_times": {"this_property": ["Our DFT code, r²SCAN single point with density of states, 2 runs (10 atoms, 405 k-points, 2,601-point k-mesh for the density of states, spin-polarised): 2.7 to 2.8 min each on 16 vCPUs (AMD EPYC).", "Of these, the runs added for the analysis of the shells (methods run: r²SCAN) used 44 vCPU-minutes.", "Of these, the runs added for the analysis of the Fermi level (methods run: r²SCAN) used 44 vCPU-minutes.", "A calculation may also rest on runs that weren't added for it."]}}